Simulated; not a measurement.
{"formula": "Sr2GaGeN", "space_group": "P2_1/m", "property": "point defect", "of": {"defect": "Si on Ga's site"}, "method": {"name": "r²SCAN supercell at one k-point, searched from several starting structures in PBEsol, corrected for its size, and set against HSE06's band edges", "program": "VASP 6.6.1, with our DFT code for the band edges and the permittivity, and pydefect 0.10.1 for the correction", "known_error": "Twenty donors' levels were 0.15 eV from measured ones on average, but the seven deeper than 0.1 eV were 0.4 off and the worst 1.4; formation energies were 0.5 eV off for Schottky and Frenkel pairs, nearly all in halides, and a like calculation of neutral oxygen vacancies was 0.8 eV off."}, "notes": ["Charges from +1 to −1 were calculated, in a supercell of 50 atoms whose images lie 10.1 Å apart. There, at one mean-value k-point, away from Γ, VASP relaxed nine defect structures with PBEsol, and then, with r²SCAN, the best at each charge that the defect held. A relaxation stops, often at its first step in the second functional, once it is predicted to gain under 4 meV more in the first or 8 meV in the second, and that gain is counted. One that runs out of steps may have up to 50 meV left. The size correction (after Kumagai and Oba) uses a static permittivity of 15 to 29 by axis.", "N₂ is taken as no richer than at 1000 K and 1 bar, and all else is at 0 K.", "Only the nearest neighbours are listed, so longer bonds may be left out."], "caution": "Some of these results are doubtful; see the notes after them.", "structure": {"cell": {"a": 6.915, "b": 4.065, "c": 8.772, "beta": 108.63}, "sites": [["Sr", "2e", 0.1871, 0.25, 0.3776], ["Sr", "2e", 0.2016, 0.25, 0.9661], ["Ga", "2e", 0.5351, 0.25, 0.7533], ["Ge", "2e", 0.6747, 0.25, 0.2987], ["N", "2e", 0.8224, 0.25, 0.8293]], "relaxed_in": "r²SCAN", "starting_structure": "a calculated one from the Materials Project"}, "values": {"host_band_gap_eV": 0.5, "stable_charges": [1, 0], "transition_levels": [{"charges": "+1/0", "above_valence_band_eV": 0.47, "below_conduction_band_eV": 0.02, "kind": "shallow donor"}], "formation_energy_with_fermi_level_at_valence_band_top_eV": {"+1": 1.17, "0": 1.65}, "formation_energy_with_fermi_level_in_mid_gap_eV": 1.42, "growth_for_these_energies": {"favours_the_defect": "most", "chemical_potentials_from_elements_at_0_K_eV": {"Si": -2.35, "Ga": -0.69}, "in_equilibrium_with": ["solid Sr₃Ga₂Ge₂ (structure by analogy)", "solid SrGe from the Materials Project", "solid Sr₅Si₂N₆ from the Materials Project", "solid SrSiN₂ from the Materials Project"]}}, "ground_state": {"method": "r²SCAN", "program": "our DFT code", "energy_above_hull_meV_per_atom": 0, "magnetic_order": "none"}, "notes_on_the_results": {"notes": ["Aligned by the mean electrostatic potential, HSE06's valence-band top lies 0.20 eV below r²SCAN's, and its conduction-band bottom 0.10 eV above r²SCAN's, whose gap is 0.20 eV with the supercell's settings. Unless it is said below, a deep level stays put while those edges move, so its depth changes by that edge's shift.", "The level (+1/0) is shallow: no deeper state of its electron was found by a search that began in PBEsol, and a hydrogen-like model with a calculated band mass of 0.74 free-electron masses binds it by roughly 0.024 eV.", "At a charge of +1, it has 1 N at 1.68 Å and 2 Ge at 2.38 Å, where Ga had 1 N at 1.88 Å and 2 Ge at 2.45 Å.", "At a charge of −1 the extra electrons spread widely from each of the search's usual starting structures that settled in PBEsol, whose conduction band lies too low. So three distorted starting structures were relaxed again at a k-point where that band lies 0.33 eV higher. None gave a settled structure with those electrons localised in the gap. A DX centre isn't ruled out.", "The remaining notes are on the crystal's structure and ground state.", "In r²SCAN, a gap as narrow as this crystal's is often half the real one, or less."]}, "run_times": {"this_property": ["Our DFT code, r²SCAN single point (10 atoms, 36 k-points): 8 s on 4 vCPUs (AMD EPYC).", "Our DFT code, HSE06 single point with band energies (10 atoms, 72 k-points, bands at 3 k-points): 1.8 min on 16 vCPUs (AMD EPYC).", "Our DFT code, r²SCAN single point with band energies (10 atoms, 96 k-points, bands at 4 k-points): 13 s on 4 vCPUs (AMD EPYC).", "Our DFT code, r²SCAN DFPT Γ-point phonons, permittivity and Born charges with their ground state (10 atoms, 96 k-points, 672-point k-mesh for the density and further k-points of its own for the field's response): 3.1 min on 16 vCPUs (AMD EPYC).", "pydefect, finite-size charge corrections, 8 runs: 2 to 3 s each on 4 vCPUs, summing to 17 s.", "Its runs, timed or not, include those on the perfect crystal, and any on an element, but not those behind its hull of competing phases."]}}